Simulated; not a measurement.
{"material": "amorphous InGaZnO₄", "defect": "Se in place of In", "method": "These results are calculated by density functional theory, in the hybrid HSE06 unless a key names another functional. The film is modelled by 6 periodic cells, with no surface, which were chosen from 8 for a low energy and a wide gap. First the learned potential PET-MAD-S 1.6 quenched them from the melt at about 60 K/ps, with springs to keep hot anions from pairing. r²SCAN then aged each by keeping whichever of over 100 local disturbances lowered it, and r²SCAN+rVV10 relaxed it to zero stress. Plain r²SCAN then relaxed its atoms once more. Each site is a random In atom of a cell. The film only relaxes about the defect, and isn't melted or annealed with it, so an impurity that was there during growth may be bonded otherwise. Our plane-wave PAW DFT code relaxed each charge at fixed volume and spin, first in r²SCAN (500 eV) from distorted starts and from the neighbouring charges' structures, and then in HSE06 (450 eV) from the best of those, and at some sites also from the bond that two holes make in the cell with nothing added, at the k-point (¼, ¼, ¼), with Γ too for the band edges. Spin–orbit coupling and zero-point motion are left out. Charged cells have Kumagai and Oba's correction, and vertical levels that of Gake et al., both in our own code, with the film's dielectric constants from perturbation theory in r²SCAN, at Γ in one to three of its cells. A carrier that is trapped away from the defect gets a point charge of its own, even in a neutral cell. Where such a neutral has one pair and no spin, the defect's point charge is shifted by the dipole of the ions' moves. With a distant carrier the correction is rough, and can be off by more than the error stated below.", "known_error": "In our tests, mostly on vacancies, H and main-group guests in oxides and nitrides, a site's thermodynamic level in HSE06 moved by 0.05 eV in VASP at the same structures (root mean square), by 0.2 in a cell four times as large, and by 0.2 with 60% more starts, which moved a mean of six sites by 0.1. Most hardly moved, and a few by 1 eV or more. Those starts moved HSE06's vertical levels by 0.4 eV, and formation energies in both HSE06 and r²SCAN by 0.2, apart from two sites in Si₃N₄. Where we compared them, HSE06's gaps of such cells lay from about 1.5 eV under measured ones (SiO₂ and AlN) to about 1 over (Nb₂O₅), so whether a level near an edge is in a real film's gap isn't settled.", "check_against_measurements": "In HSE06, eleven vertical levels in amorphous oxides were 0.9 eV from measured absorption, photoemission and detrapping energies (root mean square), which misses our bar of 0.6, though an absorption also has the attraction that these leave out. The error in a change was 1.2 eV, against 2.1 for predicting none. HSE06's thermodynamic levels in two silicate glasses failed against redox potentials in melts: under 80% of pairs were in order, and changes were worse than predicting none. A melt compensates each charge and these cells don't, and the errors follow the defect's charge, by about 1 eV for each unit.", "definitions": "A level is the Fermi level at which two relaxed charges are equal in energy, whatever barrier lies between them. A vertical level keeps the atoms of its first charge, and has no attraction between electron and hole. Each method's edges are its own highest filled and lowest empty levels of the same cell with nothing added. They can be tail states, and they and the film's own traps can lie on the miscoordinated atoms that a fast quench leaves. U is the level at which a charge gains an electron less that at which it loses one. It is given only at sites where every carrier is on or beside the defect, and the spin on the Se changes in both steps with no bond between anions made or broken, so its mean needn't be the difference of the mean levels. A carrier counts as spread if under about half of it lies in a sphere of 15 atoms' volume. So small a cell can't hold a shallow, hydrogen-like state. A state with no unpaired electron is spin-restricted. Some vertical levels' final states were also tried with two unpaired electrons, of parallel or opposed spins, and the lowest that is on or beside the defect counts. Each method has its own state of each charge, which is the lowest that it found before any correction, except that one with a spread carrier has to be 0.7 eV lower to count, and one with a carrier trapped elsewhere 0.5 eV. Charges that weren't tried can be lower, as the film itself can trap further carriers. A bond is any contact within 0.45 Å of the covalent radii's sum that no third atom bridges at over 80°. But two cations, or two anions, that have two N or O neighbours in common count as bonded only if they share a filled orbital near the gap. Formation energies have the Fermi level at the method's own valence edge, and exchange atoms with trigonal Se and tetragonal In. They leave out what the glass itself gained, where undoing the defect shows a gain. If the Se held all the change, its formal valence would be the charge plus 3. An atom's spin or share is that in its Voronoi cell. Where a state lists contacts between the film's cations, two that have an N or O neighbour in common appear only if they share a filled orbital near the gap. A real bond can be missing from that list.", "charges_tried": ["+3", "+2", "+1", "0"], "site": "3 of 6", "place_angstrom": [4.29, 6.9, 5.77], "bonds_of_the_In_that_was_there_in_r2scan": "O at 2.12, O at 2.15, O at 2.19, O at 2.26, O at 2.27, O at 2.52 Å", "the_host_cells_atoms_by_number_of_bonds_in_r2scan": {"Ga": {"4": 9, "5": 6}, "In": {"5": 5, "6": 10}, "O": {"3": 24, "4": 36}, "Zn": {"4": 10, "5": 5}}, "structure_before_relaxing_made_from_the_r2scan_host": {"lattice_angstrom": [[11.193, -0.262, -0.136], [-0.263, 10.803, -0.078], [-0.131, -0.079, 10.673]], "positions_angstrom": {"Ga1": [0.13, 7.38, 0.63], "Ga2": [2.57, 9.74, 6.59], "Ga3": [3.86, 1.04, 4.49], "Ga4": [5.54, 6.13, 0.78], "Ga5": [6.96, 1.76, 7.5], "Ga6": [9.32, 9.32, 11.38], "Ga7": [7.17, 3.53, 2.09], "Ga8": [4.3, 9.15, 3.38], "Ga9": [9.48, 0.46, 6.67], "Ga10": [1.56, 3.1, 3.45], "Ga11": [9.74, 8.74, 3.86], "Ga12": [3.21, 8.13, 0.65], "Ga13": [6.94, 7.1, 3.56], "Ga14": [5.36, 2.3, 10.32], "Ga15": [8.97, 8.47, 6.85], "In16": [2.09, 1.77, 6.79], "In17": [7.76, 2.2, 4.61], "In18": [4.68, 3.79, 7.03], "In19": [1.55, 6.71, 3.29], "In20": [10.52, 3.91, 1.05], "In21": [4.56, 4.21, 3.6], "In22": [0.8, 10.43, 9.0], "In23": [10.08, 5.67, 8.34], "In24": [3.47, 1.12, 1.37], "In25": [7.38, 5.16, 6.05], "In26": [1.71, 4.87, 6.41], "In27": [4.36, 10.01, 8.98], "In28": [6.05, 9.75, 5.97], "In29": [10.47, 2.58, 8.89], "O30": [6.67, 5.79, 10.16], "O31": [5.87, 8.57, 9.52], "O32": [6.16, 5.68, 4.44], "O33": [0.9, 1.2, 2.87], "O34": [2.98, 0.22, 8.07], "O35": [9.38, 7.53, 10.98], "O36": [10.04, 7.03, 6.79], "O37": [8.85, 4.21, 4.88], "O38": [2.71, 8.86, 9.72], "O39": [5.22, -0.16, 4.45], "O40": [5.42, 5.82, 7.2], "O41": [2.51, 4.77, 2.8], "O42": [8.6, 4.72, 1.95], "O43": [3.66, 4.84, 5.39], "O44": [9.15, 9.92, 8.02], "O45": [8.77, 7.16, 3.83], "O46": [5.62, 4.69, 1.85], "O47": [3.22, 7.77, 4.12], "O48": [0.42, 6.83, 9.6], "O49": [-0.2, 3.56, 3.12], "O50": [3.35, 2.34, 3.22], "O51": [8.77, 1.85, 7.92], "O52": [-0.13, 6.12, 1.99], "O53": [9.45, 4.27, 9.84], "O54": [0.45, 5.91, 4.91], "O55": [8.03, 5.49, 7.95], "O56": [7.86, 10.2, 0.2], "O57": [9.86, 1.55, 5.19], "O58": [4.2, 8.91, 6.79], "O59": [9.37, 9.59, 5.44], "O60": [5.9, 2.95, 8.68], "O61": [3.92, 3.08, 0.32], "O62": [7.15, 2.77, 0.35], "O63": [11.04, 4.04, 7.35], "O64": [5.83, 8.32, 4.36], "O65": [7.58, 0.6, 5.98], "O66": [0.3, 1.29, 7.91], "O67": [6.65, 3.17, 6.26], "O68": [9.58, 9.92, 2.47], "O69": [3.78, 6.37, 0.36], "O70": [10.19, 1.86, 0.18], "O71": [6.25, 0.13, 8.1], "O72": [2.97, 10.47, 2.74], "O73": [1.63, 8.0, 1.54], "O74": [8.46, 1.89, 2.61], "O75": [1.28, 3.08, 5.32], "O76": [-0.26, 9.97, 10.75], "O77": [1.03, 9.05, 7.35], "O78": [1.89, 1.07, 10.51], "O79": [2.33, 6.77, 6.89], "O80": [4.07, 2.02, 6.03], "O81": [2.71, 3.54, 7.93], "O82": [0.37, 8.59, 4.12], "O83": [4.63, 8.82, 1.57], "O84": [7.16, 8.22, 7.02], "O85": [6.14, 2.79, 3.45], "O86": [6.78, 7.31, 1.72], "O87": [5.08, 0.62, 0.07], "O88": [1.14, 3.99, 0.0], "O89": [2.34, 0.1, 5.33], "Zn90": [9.83, 5.36, 3.58], "Zn91": [2.28, 2.82, 9.67], "Zn92": [7.39, 9.79, 8.87], "Zn93": [10.49, 3.36, 5.53], "Zn94": [0.44, 1.03, 1.0], "Zn95": [2.74, 4.76, 0.84], "Zn96": [8.29, 6.26, 0.84], "Zn97": [6.44, 6.92, 8.48], "Zn98": [6.34, 9.05, 0.74], "Zn99": [7.48, 4.16, 9.4], "Zn100": [1.2, 10.24, 3.52], "Zn101": [8.39, 1.27, 0.77], "Zn102": [10.22, 1.29, 3.25], "Zn103": [0.48, 7.66, 5.94], "Zn104": [1.86, 7.53, 8.55], "Se105": [4.29, 6.9, 5.77]}}, "gap_in_hse06_ev": 2.7, "gap_in_r2scan_ev": 1.5, "levels": [{"charges": "+3/+2", "above_valence_edge_in_hse06_ev": 1.08, "below_conduction_edge_in_hse06_ev": 1.62, "above_valence_edge_in_r2scan_ev": -0.19, "notes_on_hse06": ["Here a carrier lies mainly on the film's atoms beyond the defect's first neighbours at charge +3, in a trap that the film has anyway or that the defect made."]}, {"charges": "+2/+1", "above_valence_edge_in_hse06_ev": 0.24, "below_conduction_edge_in_hse06_ev": 2.46, "above_valence_edge_in_r2scan_ev": -0.49}, {"charges": "+1/0", "above_valence_edge_in_hse06_ev": 3.71, "below_conduction_edge_in_hse06_ev": -1.01, "above_valence_edge_in_r2scan_ev": 2.7, "notes_on_hse06": ["Here it lies above the conduction edge, so charge 0 is at best metastable."]}, {"charges": "+3/+1", "above_valence_edge_in_hse06_ev": 0.66, "below_conduction_edge_in_hse06_ev": 2.04, "above_valence_edge_in_r2scan_ev": -0.34, "notes_on_hse06": ["Here a carrier lies mainly on the film's atoms beyond the defect's first neighbours at charge +3, in a trap that the film has anyway or that the defect made."]}], "vertical_levels": [{"from_charge": "+2", "to_charge": "+1", "above_valence_edge_in_hse06_ev": 1.36, "below_conduction_edge_in_hse06_ev": 1.34}, {"from_charge": "0", "to_charge": "+1", "above_valence_edge_in_hse06_ev": 1.17, "below_conduction_edge_in_hse06_ev": 1.53}], "u_by_charge_in_hse06_ev": {"+1": 3.48}, "states_in_hse06": [{"charge": "+3", "unpaired_electrons": 0, "carriers": "some trapped elsewhere in the film", "lowest_of_the_charges_tried_at_fermi_levels": "below 0.66 eV", "formation_energy_in_r2scan_ev": 2.65, "correction_included_in_hse06_ev": 1.08, "bonds_of_the_added_Se": "O at 1.70, O at 1.73, O at 1.77 Å", "new_bonds_between_anions": ["O33–O49 at 1.45 Å"], "trapped_pairs": [{"what": "two holes, in a new bond", "mainly_on": [{"atom": "O33", "from_the_added_atom_angstrom": 7.1, "bonds": "O at 1.45, Zn at 1.96, Zn at 1.98 Å"}, {"atom": "O49", "from_the_added_atom_angstrom": 6.3, "bonds": "O at 1.45, Ga at 1.85, In at 2.19 Å"}]}], "other_minima": [{"uncorrected_energy_over_this_in_hse06_ev": 1.05, "unpaired_electrons": 2}, {"uncorrected_energy_over_this_in_hse06_ev": 1.26, "unpaired_electrons": 0, "carriers": "on or beside the defect"}], "unpaired_electrons_tried_in_either_method": [0, 2], "starts": {"HSE06": 3, "r²SCAN": 18}, "largest_force_ev_per_angstrom": 0.014, "relaxed_positions_of_atoms_that_moved_over_0.15_angstrom": {"Ga1": [0.2, 7.19, 0.74], "Ga3": [3.72, 1.06, 4.41], "Ga10": [1.92, 3.52, 3.67], "In18": [4.68, 3.59, 7.11], "In19": [1.64, 6.81, 3.46], "In21": [4.8, 4.3, 3.65], "In25": [7.56, 5.1, 5.98], "In26": [1.65, 4.85, 6.69], "O33": [0.55, 1.67, 2.74], "O35": [9.51, 7.46, 11.18], "O37": [8.99, 4.2, 4.77], "O39": [5.09, -0.1, 4.59], "O40": [5.26, 5.77, 7.41], "O41": [2.78, 5.04, 2.97], "O43": [3.77, 4.99, 5.59], "O47": [2.97, 8.29, 4.23], "O49": [0.36, 3.11, 2.76], "O50": [3.41, 2.52, 3.22], "O52": [-0.01, 5.94, 2.19], "O54": [0.81, 6.01, 5.19], "O58": [4.23, 8.96, 7.0], "O64": [5.99, 8.56, 4.19], "O72": [2.86, 10.75, 2.74], "O77": [1.17, 8.88, 7.33], "O79": [2.82, 6.52, 7.32], "O80": [3.89, 2.14, 5.91], "O82": [0.23, 8.45, 4.11], "O83": [4.58, 8.98, 1.64], "O84": [7.07, 8.09, 6.93], "O88": [1.25, 4.17, 0.11], "Zn90": [9.67, 5.46, 3.43], "Zn95": [2.85, 4.84, 0.94], "Zn100": [1.54, 9.74, 3.65], "Zn102": [10.02, 0.84, 3.37], "Zn103": [0.32, 7.75, 5.98], "Zn104": [1.89, 7.59, 8.7], "Se105": [4.23, 6.55, 6.31]}}, {"charge": "+2", "unpaired_electrons": 1, "carriers": "on or beside the defect", "formation_energy_in_r2scan_ev": 2.46, "correction_included_in_hse06_ev": 0.45, "bonds_of_the_added_Se": "O at 1.72, O at 1.73, O at 1.82, O at 1.95 Å", "atoms_with_most_spin": [{"atom": "O47", "spin": 0.33, "from_the_added_atom_angstrom": 2.4, "bonds": "Ga at 1.91, In at 2.19 Å"}, {"atom": "Se105", "spin": 0.19}, {"atom": "O43", "spin": 0.16, "from_the_added_atom_angstrom": 1.9, "bonds": "Se at 1.95, In at 2.19, In at 2.21, In at 2.31 Å"}, {"atom": "O58", "spin": 0.15, "from_the_added_atom_angstrom": 1.8, "bonds": "Se at 1.82, Ga at 2.05, In at 2.40 Å"}], "other_minima": [{"uncorrected_energy_over_this_in_hse06_ev": 1.67, "unpaired_electrons": 1, "carriers": "some spread over the cell"}, {"uncorrected_energy_over_this_in_hse06_ev": 2.47, "unpaired_electrons": 1, "carriers": "some trapped elsewhere in the film"}], "unpaired_electrons_tried_in_either_method": [1], "starts": {"HSE06": 3, "r²SCAN": 22}, "largest_force_ev_per_angstrom": 0.041, "relaxed_positions_of_atoms_that_moved_over_0.15_angstrom": {"Ga2": [2.8, 9.73, 6.39], "Ga3": [3.69, 0.99, 4.53], "Ga8": [4.27, 9.08, 3.52], "Ga9": [9.25, 0.37, 6.5], "In22": [1.03, 10.38, 9.0], "In28": [6.07, 9.6, 6.02], "In29": [10.36, 2.47, 8.82], "O32": [6.16, 5.85, 4.51], "O34": [3.15, 0.11, 7.96], "O39": [4.53, -0.57, 5.26], "O40": [5.18, 5.92, 7.35], "O43": [3.72, 4.95, 5.54], "O44": [8.98, 9.92, 7.9], "O47": [3.17, 7.76, 4.35], "O51": [8.7, 1.77, 7.8], "O54": [0.64, 6.02, 5.11], "O58": [4.24, 8.39, 6.98], "O64": [6.07, 8.79, 4.05], "O65": [7.4, 0.6, 5.85], "O66": [0.47, 1.3, 8.12], "O72": [3.16, 10.58, 2.93], "O77": [1.3, 8.92, 7.24], "O78": [2.04, 1.0, 10.54], "O79": [2.65, 6.47, 7.21], "O84": [7.12, 8.0, 6.87], "O88": [1.21, 3.96, 0.16], "O89": [2.09, 0.18, 5.36], "Zn90": [9.7, 5.38, 3.43], "Zn103": [0.37, 7.82, 5.89], "Se105": [4.08, 6.72, 6.28]}}, {"charge": "+1", "unpaired_electrons": 0, "carriers": "on or beside the defect", "lowest_of_the_charges_tried_at_fermi_levels": "above 0.66 eV", "formation_energy_in_r2scan_ev": 1.97, "correction_included_in_hse06_ev": 0.08, "bonds_of_the_added_Se": "O at 1.74, O at 1.74, O at 1.81 Å", "other_minima": [{"uncorrected_energy_over_this_in_hse06_ev": 0.12, "unpaired_electrons": 0}], "unpaired_electrons_tried_in_either_method": [0, 2], "starts": {"HSE06": 2, "r²SCAN": 32}, "largest_force_ev_per_angstrom": 0.012, "relaxed_positions_of_atoms_that_moved_over_0.15_angstrom": {"Ga2": [2.84, 9.77, 6.42], "Ga3": [3.66, 1.01, 4.49], "Ga8": [4.23, 9.08, 3.5], "Ga9": [9.27, 0.35, 6.52], "In18": [4.65, 3.61, 7.12], "In22": [1.01, 10.4, 8.99], "In28": [5.99, 9.58, 6.07], "In29": [10.37, 2.47, 8.84], "O39": [4.55, -0.5, 5.16], "O40": [5.22, 5.76, 7.41], "O43": [3.75, 4.97, 5.55], "O44": [8.97, 9.88, 7.9], "O47": [3.12, 7.81, 4.23], "O54": [0.65, 6.05, 5.11], "O58": [4.25, 8.73, 7.16], "O64": [6.04, 8.75, 4.08], "O65": [7.4, 0.55, 5.87], "O66": [0.4, 1.29, 8.06], "O72": [3.09, 10.59, 2.87], "O76": [-0.27, 10.03, 10.6], "O77": [1.3, 8.94, 7.25], "O79": [2.75, 6.48, 7.21], "O80": [3.95, 2.14, 5.9], "O84": [7.1, 7.94, 6.84], "O88": [1.23, 3.99, 0.16], "O89": [2.09, 0.18, 5.36], "Zn90": [9.72, 5.36, 3.45], "Zn92": [7.39, 9.88, 8.99], "Zn103": [0.38, 7.85, 5.89], "Se105": [4.2, 6.58, 6.25]}}, {"charge": "0", "unpaired_electrons": 1, "carriers": "on or beside the defect", "formation_energy_in_r2scan_ev": 4.68, "bonds_of_the_added_Se": "O at 1.78, O at 1.81 Å", "atoms_with_most_spin": [{"atom": "Se105", "spin": 0.61}, {"atom": "O79", "spin": 0.15, "from_the_added_atom_angstrom": 2.5, "bonds": "Zn at 1.87, In at 1.99, Zn at 2.08 Å"}], "other_minima": [{"uncorrected_energy_over_this_in_hse06_ev": 0.15, "unpaired_electrons": 1}], "unpaired_electrons_tried_in_either_method": [1], "starts": {"HSE06": 2, "r²SCAN": 25}, "largest_force_ev_per_angstrom": 0.01, "relaxed_positions_of_atoms_that_moved_over_0.15_angstrom": {"Ga9": [9.34, 0.37, 6.6], "In25": [7.51, 5.09, 5.96], "O32": [6.3, 5.62, 4.39], "O39": [5.08, -0.2, 4.59], "O40": [5.15, 5.81, 7.31], "O43": [3.74, 5.05, 5.42], "O58": [4.22, 9.04, 6.96], "O64": [6.09, 8.57, 4.1], "O79": [2.05, 6.73, 7.0], "O80": [3.97, 2.17, 5.91], "O84": [7.1, 8.08, 6.92], "Se105": [4.31, 6.65, 5.96]}}]}